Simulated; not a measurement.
{"formula": "NaBePO4", "space_group": "P2_1/c", "property": "relaxed structure and ground state", "method": {"name": "PBEsol", "program": "dft", "in_general": "The crystal is relaxed with density functional theory in a plane-wave PAW code, using PBEsol, a GGA functional, with spin. DFT starts from a learned potential's guess (PET-MAD or PET-OMat) where that lies near the starting structure, and from the starting structure too where the guess goes far. A few collinear magnetic orders are tried wherever a moment survives, and the relaxation keeps the starting symmetry unless such an order lowers it. All this is at 0 K, for perfectly ordered crystals, without zero-point energy, spin–orbit coupling, a Hubbard U or long-range dispersion forces."}, "structure": {"cell": {"a": 8.145, "b": 7.819, "c": 16.373, "beta": 119.76}, "sites": [["Na", "4e", 0.0031, 0.0018, 0.2495], ["Na", "4e", 0.2973, 0.0334, 0.0686], ["Na", "4e", 0.3566, 0.0299, 0.5883], ["Be", "4e", 0.0175, 0.1683, 0.4194], ["Be", "4e", 0.3195, 0.1679, 0.2407], ["Be", "4e", 0.342, 0.6676, 0.4093], ["P", "4e", 0.0255, 0.7097, 0.9187], ["P", "4e", 0.3174, 0.7144, 0.7373], ["P", "4e", 0.34, 0.2114, 0.9086], ["O", "4e", 0.0713, 0.248, 0.5223], ["O", "4e", 0.1029, 0.5253, 0.9361], ["O", "4e", 0.1191, 0.2313, 0.6869], ["O", "4e", 0.1264, 0.2235, 0.8759], ["O", "4e", 0.1933, 0.6661, 0.4482], ["O", "4e", 0.2091, 0.6637, 0.1528], ["O", "4e", 0.2482, 0.734, 0.8094], ["O", "4e", 0.2756, 0.5286, 0.7003], ["O", "4e", 0.3844, 0.0282, 0.8904], ["O", "4e", 0.3928, 0.1629, 0.3526], ["O", "4e", 0.4549, 0.246, 0.5151], ["O", "4e", 0.4682, 0.2492, 0.2126]], "relaxed_in": "PBEsol", "starting_structure": "a measured one from the Crystallography Open Database", "before_relaxation": {"space_group": "P2_1/c", "cell": {"a": 8.178, "b": 7.818, "c": 16.312, "beta": 120.09}, "sites": [["Na", "4e", 0.0022, 0.0046, 0.2499], ["Na", "4e", 0.2945, 0.0305, 0.0682], ["Na", "4e", 0.3573, 0.0288, 0.5881], ["Be", "4e", 0.0199, 0.1693, 0.419], ["Be", "4e", 0.3191, 0.1699, 0.2411], ["Be", "4e", 0.3419, 0.671, 0.409], ["P", "4e", 0.0256, 0.7098, 0.9187], ["P", "4e", 0.3178, 0.7142, 0.7372], ["P", "4e", 0.3395, 0.2113, 0.9084], ["O", "4e", 0.0699, 0.248, 0.5223], ["O", "4e", 0.1021, 0.5276, 0.9358], ["O", "4e", 0.1193, 0.2314, 0.6855], ["O", "4e", 0.1279, 0.223, 0.8762], ["O", "4e", 0.1922, 0.6674, 0.4473], ["O", "4e", 0.2092, 0.6652, 0.1542], ["O", "4e", 0.2505, 0.7322, 0.8094], ["O", "4e", 0.2775, 0.5298, 0.7006], ["O", "4e", 0.3836, 0.0299, 0.8904], ["O", "4e", 0.3921, 0.1645, 0.353], ["O", "4e", 0.4534, 0.2466, 0.5134], ["O", "4e", 0.4707, 0.2499, 0.2137]]}}, "values": {"volume_Å3_per_atom": 10.78, "density_g_per_cm3": 2.8, "formation_energy_eV_per_atom": -2.523, "band_gap_eV": 5.66, "least_direct_gap_eV": 5.66, "magnetic_order": "none"}, "measured": ["The calculation began from the structure of COD 9009570 (Tschermaks Mineralogische und Petrographische Mitteilungen 20 1 1973)."], "notes_on_the_results": {"notes": ["Relaxed NaBePO₄: space group P2_1/c, 84 atoms in the primitive cell, 10.78 Å³ per atom, 2.80 g/cm³", "Neighbours: Na1 has 12 O at 2.51 to 3.15 Å and 3 Be (1 at 2.95 and 2 at 3.02 Å) [distorted NaO₁₂ icosahedron]. Na2 and Na3 have 6 O at 2.30 to 2.66 Å [more O from 3.12 Å]. Be1, Be2 and Be3 have 4 O at 1.62 to 1.64 Å [BeO₄ tetrahedron, angles 106 to 115°]. P1, P2 and P3 have 4 O at 1.54 to 1.55 Å. O1, O2, O8 and O9 have 1 P at 1.54 to 1.55 Å, 1 Be at 1.63 to 1.64 Å and 2 Na (1 at 2.30 to 2.38 and 1 at 2.64 to 2.84 Å). O3, O4, O7, O11 and O12 have 1 P at 1.54 to 1.55 Å, 1 Be at 1.62 to 1.64 Å and 2 Na at 2.43 to 2.80 Å. O5, O6 and O10 have 1 P at 1.54 to 1.55 Å, 1 Be at 1.62 Å and 2 Na (1 at 2.32 to 2.47 and 1 at 3.03 to 3.15 Å). The shortest Na–Be distance is 2.93 Å, Na–P 3.12 Å, Na–Na 3.44 Å and Be–Be 3.84 Å.", "Formation energy: −2.523 eV per atom, from bcc Na (space group Im-3m), hcp Be (space group P6_3/mmc), black P (space group Cmce; measured enthalpies usually start from red P or else from white P, which lies higher) and O₂ molecules.", "Magnetism: no moments survive from a start with parallel spins.", "Band gap (PBEsol): 5.66 eV, direct, at Γ."]}, "run_times": {"this_calculation": ["The learned potential PET-MAD, first guess at the structure, which DFT may not use (84 atoms): 14 s on 4 vCPUs (Intel Xeon).", "PBEsol single point, 2 runs (84 atoms): 21 s (12 k-points, spin-polarised) and 21 s (48 k-points) on 16 vCPUs (AMD EPYC).", "PBEsol relaxation (84 atoms, 12 k-points, 5 steps): 15 s on 16 vCPUs (AMD EPYC).", "PBEsol single point with band energies, 2 runs (84 atoms, 12 k-points): 24 s (bands at 5 k-points) and 34 s (bands at 43 k-points) on 16 vCPUs (AMD EPYC).", "Together these used 32 vCPU-minutes."]}}